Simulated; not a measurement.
{"formula": "Ca3Ni3(AsO4)4", "space_group": "P2_1/c", "property": "magnetic ground state among collinear orders", "method": {"name": "r²SCAN+U (U = 2.4 eV on Ni)", "program": "dft", "known_error": "On oxides and halides with a U in our tests, it told rightly whether a magnet has a net moment or is an antiferromagnet in 158 of 184, missed measured ordered moments by 0.3 μB on average, and gave an order to 10 of 11 that really have none. Its competing phases and elements may have used any of our builds. Put on one zero, their energies agreed within 0.13 meV per atom in nine of ten, but about one magnetic run in fifty ended in another state."}, "notes": ["The moments are spins alone, and a site's is that within a sphere whose radius is about 0.4 of its atom's shortest bond.", "A label such as Ni1 counts that element's sites, in the structure's order.", "In our tests on oxides of divalent Mn or Ni, the gap in r²SCAN with a U was mostly too narrow, by up to 1.8 eV."], "caution": "Some of these results are doubtful; see the notes after them.", "values": {"magnetic_order": "antiferromagnetic", "kind_of_order_is_decided_in_this_method": true, "net_moment_μB_per_formula_unit": 0.0, "site_moments_μB": {"Ni1": [1.68, -1.68], "Ni2": [1.69, -1.69], "O1": [0.03, -0.03], "O3": [0.04, -0.04], "O4": [0.03, -0.03], "O8": [0.04, -0.04]}, "list_of_orders": [{"order": "the ground state's order (spins opposed in none of the Ni1–Ni2 pairs at 3.48 Å, all at 3.70 Å, half of the Ni2–Ni2 pairs at 4.96 Å and none at 6.62 Å)", "energy_meV_per_magnetic_atom": -2.7}, {"order": "spins opposed in none of the Ni1–Ni2 pairs at 3.48 Å, all at 3.70 Å, half of the Ni2–Ni2 pairs at 4.96 Å and all at 6.62 Å", "energy_meV_per_magnetic_atom": -2.7}, {"order": "spins opposed in all of the Ni1–Ni2 pairs at 3.48 Å, all at 3.70 Å, all of the Ni2–Ni2 pairs at 4.96 Å and none at 6.62 Å", "energy_meV_per_magnetic_atom": -1.4}, {"order": "parallel spins", "energy_meV_per_magnetic_atom": 0}]}, "structure": {"cell": {"a": 8.878, "b": 5.052, "c": 16.994, "beta": 115.63}, "sites": [["Ca", "2a", 0, 0, 0], ["Ca", "4e", 0.3071, 0.0297, 0.2712], ["Ni", "2d", 0.5, 0, 0.5], ["Ni", "4e", 0.2043, 0.5311, 0.3771], ["As", "4e", 0.0431, 0.5195, 0.1569], ["As", "4e", 0.4368, 0.5281, 0.596], ["O", "4e", 0.0202, 0.645, 0.6405], ["O", "4e", 0.1029, 0.1347, 0.5891], ["O", "4e", 0.1401, 0.5929, 0.8472], ["O", "4e", 0.1972, 0.0319, 0.7591], ["O", "4e", 0.2604, 0.5894, 0.5056], ["O", "4e", 0.4098, 0.2184, 0.9136], ["O", "4e", 0.4273, 0.6312, 0.6863], ["O", "4e", 0.4878, 0.7164, 0.8981]], "relaxed_in": "r²SCAN+U (U = 2.4 eV on Ni)", "starting_structure": "a calculated one from the Materials Project"}, "ground_state": {"method": "r²SCAN+U", "program": "dft", "energy_above_hull_meV_per_atom": 31}, "notes_on_the_results": {"notes": ["By their coarse meshes of k-points, the list's energies can be several meV off.", "Spins are parallel out to 3.48 Å, and opposed in all of the Ni1–Ni2 pairs at 3.70 Å and in half of the Ni2–Ni2 pairs at 4.96 Å.", "This is the lowest state found from 22 collinear starts. The list's distances and energies, per Ni, are from rougher runs with fewer k-points, on the structure relaxed from parallel spins. With the full k-points, and relaxed only where that promised a gain, this state lies 2.7 meV per Ni below parallel spins. Relaxing this order promised next to no gain, so its structure is the one to which the parallel start relaxed. The list leaves out further states, from −1.4 up.", "The electrons with a U may settle in several states, and this is the lowest that a search found in this cell."]}}